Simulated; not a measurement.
{"formula": "Sr3Ni4In2", "space_group": "C2/m", "property": "plasma frequency and Fermi velocity", "method": {"name": "r²SCAN", "program": "The DFT code and BoltzTraP2 26.3.1", "known_error": "In our tests on 28 metals, its plasma frequencies missed the measured ones by 13% in the median and were mostly too high, most of all in the magnets Fe and FeSn, at 1.7 and 2.6 times the measured."}, "notes": ["BoltzTraP2 interpolated the bands from 2101 irreducible k-points. The sums over the Fermi surface are at 300 K, without spin–orbit coupling. The plasma frequency is Drude's, unscreened. All electrons are taken to have one mean free path λ, which isn't calculated. Correlations that make electrons heavier are left out."], "structure": {"cell": {"a": 10.985, "b": 4.36, "c": 8.69, "beta": 101.6}, "sites": [["Sr", "2a", 0, 0, 0], ["Sr", "4i", 0.3742, 0, 0.6205], ["Ni", "4i", 0.0814, 0, 0.6311], ["Ni", "4i", 0.2509, 0, 0.9207], ["In", "4i", 0.3231, 0, 0.2217]], "relaxed_in": "r²SCAN", "starting_structure": "a calculated one from the Alexandria database"}, "values": {"plasma_frequency_eV": 3.47, "rms_fermi_velocity_1e5_m_per_s": 3.85, "resistivity_times_mean_free_path_1e-16_ohm_m2": 17.0, "lowest_plasma_frequency_eV": 2.03, "highest_plasma_frequency_eV": 4.53, "resistivity_times_mean_free_path_along_best_axis_1e-16_ohm_m2": 11.1, "resistivity_times_mean_free_path_along_worst_axis_1e-16_ohm_m2": 41.0}, "ground_state": {"method": "r²SCAN", "program": "dft", "energy_above_hull_meV_per_atom": 96, "magnetic_order": "none"}, "notes_on_the_results": {"notes": ["The plasma frequency is 4.53 eV along b, 3.40 at 21° from the normal to the ab plane and 2.03 at 12° from [10−1], with a root mean square of 3.47. On their own k-mesh, these sums have 0.71 states per eV and atom at the Fermi level.", "The resistivity times λ is 11.1 × 10⁻¹⁶ Ω m² along b, 16.1 at 21° from the normal to the ab plane and 41.0 at 13° from [10−1], with a harmonic mean of 17.0."]}, "run_times": {"this_property": ["r²SCAN single point with band energies, 8 runs (9 atoms, 240 k-points): from 13 s (bands at 121 k-points) to 29 s (bands at 1,051 k-points) on 16 vCPUs, summing to 2.9 min.", "BoltzTraP2, band interpolation and Boltzmann transport, 4 runs (9 atoms, 6 bands): from 2 s (121 irreducible k-points) to 16 s (2,101 irreducible k-points) on 4 vCPUs (Intel Xeon), summing to 25 s.", "Together these used 48 vCPU-minutes."]}}